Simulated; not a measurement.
{"material": "VN on c-BN(110)", "family": "contacts to nitride semiconductors", "design": {"semiconductor": "c-BN", "face": "(110)", "contact": "VN"}, "name": "VN on c-BN(110)", "semiconductor": "c-BN", "semiconductor_face": "(110)", "contact": "VN", "contact_structure": "rock salt", "contact_space_group": "Fm-3m", "spin": "none, so any magnetic order is left out", "terminating_element": null, "segregated_element": null, "method": "Periodic cells of alternating semiconductor and contact, each with two interfaces and its own orientation of the contact, which takes the strain. The learned potential PET-MAD chose each cell's endings and arrangement. Our DFT code then relaxed all but the semiconductor's middle in r²SCAN (PAW, 480 eV). A barrier joins r²SCAN's Fermi level to the bulk's HSE06 band edges through the electrostatic potential in that middle, with spin–orbit coupling in the valence edge. It and the interface energy are means of the cell's two interfaces. The interface energy is against the bulk semiconductor and the strained contact, whose strain energy is the learned potential's, at the chemical potentials given, which are in the middle of any range that is left free, and against the pure element for any added atoms. That with no reservoir has each cell at the potentials that favour it least, of those that the two crystals allow. A relaxation has settled once its forces are under 0.12 eV/Å and the next step promises under 0.03 eV, or once they are under 0.35 eV/Å and two steps have gained under 0.03 eV.", "check_against_measurements": {"summary": "This method failed its comparison with measurements on such contacts. Against published electron barriers of 13 contacts on GaN and AlN, it was 1.16 eV off (root mean square), though studies of n-type and p-type layers differ by more than that among themselves. Within one study, the difference between two contacts was 1.00 eV off, which is worse than the 0.42 eV of predicting none. AlGaN₂, BN, most compounds and interface energies are unchecked. That comparison came before the search was made to favour stoichiometric faces, and a rerun of most of its cases was still worse than predicting none. The calculated gaps of GaN and AlN are 3.15 and 5.61 eV, against a measured 3.43 (Liu et al., MRS Proceedings) and 6.02 (Physical Review B 82, 075208, 2010). So these values are this method's, and aren't known to be a real contact's.", "properties": {}}, "notes": ["every interface is clean and at 0 K; the search lets the outer 3 to 4 Å of each crystal mix, which for a reactive metal can take up most or all of the contact, as that may be only 11 Å thick", "the search is short and can miss the lowest arrangement, and the barriers have no image lowering or band bending", "the k-mesh is shifted to leave out the zone's centre, so states at a band's very edge aren't sampled; a negative barrier means that the Fermi level lies in the band, and its size is rough", "VASP supplied the band edges' small steps from the k-mesh to the true extrema, and the spin–orbit shift"], "electron_barrier_eV": 3.2, "hole_barrier_eV": 2.58, "hse06_band_gap_eV": 5.78, "interface_energy_J_per_m2": 3.03, "interface_energy_with_no_reservoir_J_per_m2": 3.65, "values_are": "means over the cells", "cells_without_a_result": 0, "barrier_standard_error_eV": 0.19, "barrier_standard_error_is": "from these cells' scatter", "chemical_potentials_against_the_elements_eV": {"B": -1.49, "N": -1.15, "V": -1.15}, "cells": [{"contact_face": "(111)", "contact_strains_percent": [1.8, -0.3], "area_angstrom2": 36.9, "formula": "B60N85V30", "electron_barrier_eV": 3.01, "hole_barrier_eV": 2.77, "interface_energy_J_per_m2": 3.01, "k_mesh": [6, 4, 1], "largest_force_eV_per_angstrom": 0.258, "relaxation_settled": true, "thickest_mixed_layer_angstrom": 0.0, "contact_atoms": 55, "contact_atoms_over_3.6_angstrom_from_the_semiconductors": 35, "structure_from_the_learned_potential": {"lattice_angstrom": [[-5.11, 0.0, 0.0], [-2.555, -7.227, 0.0], [1.721, 0.745, 33.047]], "species": ["V", "V", "V", "V", "V", "N", "N", "N", "N", "N", "V", "V", "V", "V", "V", "N", "N", "B", "N", "B", "N", "B", "B", "N", "N", "B", "B", "B", "N", "B", "N", "N", "N", "N", "B", "B", "N", "B", "B", "B", "B", "B", "N", "B", "N", "N", "N", "B", "N", "B", "N", "B", "N", "B", "N", "N", "N", "N", "N", "B", "B", "B", "B", "N", "N", "N", "N", "B", "B", "B", "B", "N", "N", "N", "N", "B", "B", "B", "B", "N", "N", "N", "N", "B", "B", "B", "B", "N", "N", "N", "N", "B", "B", "B", "B", "N", "N", "N", "N", "B", "B", "B", "B", "N", "N", "N", "B", "B", "B", "B", "N", "N", "B", "N", "B", "B", "B", "N", "N", "N", "B", "N", "B", "B", "B", "N", "N", "B", "B", "N", "N", "B", "B", "N", "N", "V", "V", "V", "V", "V", "N", "N", "N", "N", "N", "V", "V", "V", "V", "V", "N", "N", "N", "N", "N", "V", "V", "V", "V", "V", "N", "N", "N", "N", "N", "V", "V", "V", "V", "V", "N", "N", "N", "N", "N"], "cartesian_positions_angstrom": [[-3.428, -2.724, -13.593], [-3.545, -5.731, -13.584], [-5.888, -4.284, -13.572], [-5.903, -7.214, -13.596], [-0.939, -1.306, -13.583], [-6.861, -5.739, -12.552], [-1.688, -2.835, -12.469], [-4.307, -1.35, -12.414], [-4.259, -4.156, -12.379], [-4.325, -7.106, -12.294], [-2.538, -4.308, -11.47], [-2.539, -1.447, -11.445], [-5.156, -5.557, -11.422], [-2.603, -7.106, -11.43], [-5.157, -2.683, -11.19], [-5.107, -0.96, -9.609], [-5.109, -4.5, -9.588], [-3.81, -5.339, -9.529], [-2.553, -0.976, -9.5], [-6.404, -5.335, -9.512], [-2.553, -4.503, -9.491], [-1.285, -1.788, -9.478], [-3.819, -1.782, -9.473], [-3.828, -6.339, -8.334], [-6.389, -6.341, -8.324], [-5.107, -7.216, -8.312], [-2.555, -7.224, -8.305], [-5.108, -3.616, -8.286], [-3.834, -2.739, -8.275], [-2.551, -3.601, -8.262], [-1.272, -2.736, -8.269], [-5.112, -4.528, -7.028], [-5.103, -0.9, -7.029], [-2.55, -0.902, -7.021], [-3.829, -5.423, -7.012], [-6.39, -5.425, -7.006], [-2.555, -4.522, -7.011], [-1.272, -1.803, -7.004], [-3.825, -1.806, -7.002], [-5.105, -7.228, -5.745], [-2.553, -7.227, -5.744], [-5.101, -3.619, -5.74], [-6.387, -6.334, -5.748], [-2.549, -3.617, -5.738], [-3.829, -6.327, -5.745], [-1.269, -2.714, -5.745], [-3.827, -2.715, -5.742], [-6.39, -5.427, -4.468], [-5.11, -0.912, -4.477], [-3.828, -1.811, -4.465], [-2.554, -0.907, -4.474], [-3.83, -5.425, -4.463], [-5.11, -4.528, -4.474], [-1.278, -1.812, -4.465], [-2.557, -4.521, -4.472], [-6.387, -6.323, -3.194], [-3.832, -6.323, -3.194], [-3.832, -2.71, -3.194], [-1.278, -2.71, -3.194], [-5.11, -3.613, -3.194], [-2.555, -3.613, -3.194], [-2.555, 0.0, -3.194], [0.0, 0.0, -3.194], [-5.11, -4.517, -1.916], [-2.555, -4.517, -1.916], [-2.555, -0.903, -1.916], [-5.11, -0.903, -1.916], [-3.832, -1.807, -1.916], [-1.278, -1.807, -1.916], [-3.832, -5.42, -1.916], [-6.387, -5.42, -1.916], [-3.832, -2.71, -0.639], [-1.278, -2.71, -0.639], [-3.832, -6.323, -0.639], [-6.387, -6.323, -0.639], [-2.555, 0.0, -0.639], [0.0, 0.0, -0.639], [-2.555, -3.613, -0.639], [-5.11, -3.613, -0.639], [-2.555, -0.903, 0.639], [-5.11, -0.903, 0.639], [-2.555, -4.517, 0.639], [-5.11, -4.517, 0.639], [-3.832, -5.42, 0.639], [-6.387, -5.42, 0.639], [-1.278, -1.807, 0.639], [-3.832, -1.807, 0.639], [-3.832, -6.323, 1.916], [-6.387, -6.323, 1.916], [-1.278, -2.71, 1.916], [-3.832, -2.71, 1.916], [-2.555, -3.613, 1.916], [-5.11, -3.613, 1.916], [0.0, 0.0, 1.916], [-2.555, 0.0, 1.916], [-2.555, -4.517, 3.194], [-5.11, -4.517, 3.194], [-5.11, -0.903, 3.194], [-2.555, -0.903, 3.194], [-1.278, -1.807, 3.194], [-3.832, -1.807, 3.194], [-6.387, -5.42, 3.194], [-3.832, -5.42, 3.194], [-3.83, -6.326, 4.471], [-1.281, -2.714, 4.476], [-6.388, -6.328, 4.467], [-5.108, -7.227, 4.458], [-2.559, -3.606, 4.466], [-5.113, -3.613, 4.464], [-2.553, -7.226, 4.462], [-3.839, -2.712, 4.475], [-2.555, -0.911, 5.732], [-3.834, -5.414, 5.725], [-5.112, -4.509, 5.746], [-6.383, -5.419, 5.723], [-1.278, -1.812, 5.736], [-3.832, -1.815, 5.74], [-5.112, -0.912, 5.751], [-2.552, -4.515, 5.749], [-6.388, -6.336, 6.992], [-5.108, -7.202, 6.985], [-3.828, -6.337, 6.994], [-2.552, -7.214, 7.011], [-2.552, -3.606, 7.032], [-5.111, -3.603, 7.046], [-3.835, -2.729, 7.052], [-1.275, -2.721, 7.053], [-3.844, -5.393, 8.197], [-6.374, -5.39, 8.202], [-2.556, -0.874, 8.216], [-5.103, -4.584, 8.232], [-3.815, -1.71, 8.232], [-1.299, -1.714, 8.249], [-5.112, -0.871, 8.316], [-2.561, -4.568, 8.338], [-2.507, -6.29, 9.91], [-2.506, -3.484, 10.156], [-5.054, -1.93, 10.147], [-5.122, -5.054, 10.171], [-2.568, -0.68, 10.193], [-5.886, -3.482, 11.007], [-0.847, -0.534, 11.105], [-3.353, -4.952, 11.133], [-5.977, -6.435, 11.192], [-3.344, -2.113, 11.274], [-6.716, -4.897, 12.302], [-4.308, -3.577, 12.319], [-4.32, -0.676, 12.289], [-1.552, -2.116, 12.31], [-4.24, -6.331, 12.3], [-5.087, -4.971, 13.573], [-2.519, -3.514, 13.531], [-5.077, -2.077, 13.576], [-2.506, -0.63, 13.445], [-2.518, -6.396, 13.517], [-0.94, -0.526, 14.758], [-5.863, -6.563, 14.75], [-3.368, -5.022, 14.767], [-5.93, -3.524, 14.86], [-3.323, -1.936, 14.722], [-4.299, -6.331, 15.954], [-6.772, -5.02, 15.831], [-4.161, -3.492, 15.876], [-1.698, -2.05, 15.878], [-4.333, -0.662, 15.886], [-5.19, -2.21, 17.017], [-2.604, -0.606, 16.926], [-2.554, -6.38, 16.963], [-5.193, -4.794, 17.037], [-2.424, -3.547, 17.017], [-0.856, -0.627, 18.192], [-5.978, -6.392, 18.24], [-3.426, -4.959, 18.205], [-5.98, -3.506, 18.332], [-3.408, -2.053, 18.23]]}, "structure_relaxed_in_r2scan": {"lattice_angstrom": [[-5.11, 0.0, 0.0], [-2.555, -7.227, 0.0], [1.936, 0.792, 33.104]], "species": ["V", "V", "V", "V", "V", "N", "N", "N", "N", "N", "V", "V", "V", "V", "V", "N", "N", "B", "N", "B", "N", "B", "B", "N", "N", "B", "B", "B", "N", "B", "N", "N", "N", "N", "B", "B", "N", "B", "B", "B", "B", "B", "N", "B", "N", "N", "N", "B", "N", "B", "N", "B", "N", "B", "N", "N", "N", "N", "N", "B", "B", "B", "B", "N", "N", "N", "N", "B", "B", "B", "B", "N", "N", "N", "N", "B", "B", "B", "B", "N", "N", "N", "N", "B", "B", "B", "B", "N", "N", "N", "N", "B", "B", "B", "B", "N", "N", "N", "N", "B", "B", "B", "B", "N", "N", "N", "B", "B", "B", "B", "N", "N", "B", "N", "B", "B", "B", "N", "N", "N", "B", "N", "B", "B", "B", "N", "N", "B", "B", "N", "N", "B", "B", "N", "N", "V", "V", "V", "V", "V", "N", "N", "N", "N", "N", "V", "V", "V", "V", "V", "N", "N", "N", "N", "N", "V", "V", "V", "V", "V", "N", "N", "N", "N", "N", "V", "V", "V", "V", "V", "N", "N", "N", "N", "N"], "cartesian_positions_angstrom": [[-3.508, -2.867, -13.675], [-3.594, -5.552, -13.622], [-5.836, -4.293, -13.592], [-5.942, -7.142, -13.585], [-0.91, -1.358, -13.562], [-6.916, -5.695, -12.545], [-1.734, -2.846, -12.46], [-4.266, -1.363, -12.442], [-4.273, -4.084, -12.29], [-4.32, -7.043, -12.376], [-2.509, -4.291, -11.448], [-2.533, -1.393, -11.464], [-5.176, -5.529, -11.448], [-2.658, -7.133, -11.452], [-5.194, -2.547, -11.183], [-5.104, -0.955, -9.615], [-5.109, -4.509, -9.585], [-3.806, -5.345, -9.544], [-2.551, -0.945, -9.506], [-6.407, -5.333, -9.516], [-2.554, -4.507, -9.482], [-1.299, -1.759, -9.482], [-3.798, -1.764, -9.485], [-3.825, -6.329, -8.328], [-6.387, -6.331, -8.324], [-5.105, -7.205, -8.322], [-2.551, -7.218, -8.314], [-5.11, -3.602, -8.31], [-3.833, -2.719, -8.281], [-2.553, -3.59, -8.286], [-1.275, -2.717, -8.275], [-5.113, -4.521, -7.034], [-5.11, -0.896, -7.028], [-2.555, -0.892, -7.014], [-3.832, -5.415, -7.026], [-6.394, -5.414, -7.023], [-2.558, -4.514, -7.015], [-1.279, -1.796, -7.01], [-3.832, -1.797, -7.013], [-5.115, -7.224, -5.74], [-2.56, -7.217, -5.749], [-5.113, -3.612, -5.752], [-6.391, -6.319, -5.751], [-2.56, -3.611, -5.747], [-3.839, -6.319, -5.75], [-1.28, -2.709, -5.742], [-3.838, -2.706, -5.741], [-6.384, -5.417, -4.47], [-5.106, -0.9, -4.474], [-3.83, -1.803, -4.465], [-2.548, -0.907, -4.466], [-3.829, -5.418, -4.469], [-5.105, -4.513, -4.475], [-1.27, -1.806, -4.467], [-2.552, -4.511, -4.472], [-6.387, -6.323, -3.194], [-3.832, -6.323, -3.194], [-3.832, -2.71, -3.194], [-1.278, -2.71, -3.194], [-5.11, -3.613, -3.194], [-2.555, -3.613, -3.194], [-2.555, 0.0, -3.194], [0.0, 0.0, -3.194], [-5.11, -4.517, -1.916], [-2.555, -4.517, -1.916], [-2.555, -0.903, -1.916], [-5.11, -0.903, -1.916], [-3.832, -1.807, -1.916], [-1.278, -1.807, -1.916], [-3.832, -5.42, -1.916], [-6.387, -5.42, -1.916], [-3.832, -2.71, -0.639], [-1.278, -2.71, -0.639], [-3.832, -6.323, -0.639], [-6.387, -6.323, -0.639], [-2.555, 0.0, -0.639], [0.0, 0.0, -0.639], [-2.555, -3.613, -0.639], [-5.11, -3.613, -0.639], [-2.555, -0.903, 0.639], [-5.11, -0.903, 0.639], [-2.555, -4.517, 0.639], [-5.11, -4.517, 0.639], [-3.832, -5.42, 0.639], [-6.387, -5.42, 0.639], [-1.278, -1.807, 0.639], [-3.832, -1.807, 0.639], [-3.832, -6.323, 1.916], [-6.387, -6.323, 1.916], [-1.278, -2.71, 1.916], [-3.832, -2.71, 1.916], [-2.555, -3.613, 1.916], [-5.11, -3.613, 1.916], [0.0, 0.0, 1.916], [-2.555, 0.0, 1.916], [-2.555, -4.517, 3.194], [-5.11, -4.517, 3.194], [-5.11, -0.903, 3.194], [-2.555, -0.903, 3.194], [-1.278, -1.807, 3.194], [-3.832, -1.807, 3.194], [-6.387, -5.42, 3.194], [-3.832, -5.42, 3.194], [-3.835, -6.322, 4.467], [-1.286, -2.707, 4.475], [-6.393, -6.322, 4.465], [-5.114, -7.227, 4.466], [-2.56, -3.611, 4.474], [-5.116, -3.609, 4.471], [-2.558, -7.228, 4.473], [-3.836, -2.708, 4.473], [-2.556, -0.902, 5.737], [-3.836, -5.419, 5.74], [-5.114, -4.518, 5.738], [-6.392, -5.419, 5.738], [-1.284, -1.805, 5.752], [-3.83, -1.803, 5.746], [-5.113, -0.914, 5.754], [-2.56, -4.517, 5.753], [-6.389, -6.335, 7.006], [-5.109, -7.204, 7.011], [-3.828, -6.334, 7.01], [-2.554, -7.219, 7.031], [-2.554, -3.613, 7.042], [-5.108, -3.596, 7.042], [-3.825, -2.722, 7.043], [-1.281, -2.722, 7.052], [-3.86, -5.381, 8.21], [-6.361, -5.377, 8.209], [-2.558, -0.895, 8.209], [-5.109, -4.563, 8.225], [-3.813, -1.728, 8.237], [-1.307, -1.736, 8.268], [-5.11, -0.905, 8.304], [-2.556, -4.574, 8.338], [-2.466, -6.157, 9.918], [-2.44, -3.5, 10.167], [-5.033, -1.901, 10.174], [-5.114, -4.982, 10.183], [-2.578, -0.642, 10.179], [-5.868, -3.413, 11.078], [-0.827, -0.445, 11.038], [-3.401, -4.964, 11.163], [-5.912, -6.428, 11.189], [-3.277, -2.055, 11.25], [-6.769, -4.892, 12.265], [-4.206, -3.478, 12.3], [-4.367, -0.673, 12.307], [-1.5, -1.986, 12.347], [-4.143, -6.481, 12.451], [-5.043, -4.928, 13.503], [-2.47, -3.481, 13.519], [-5.027, -2.051, 13.616], [-2.564, -0.651, 13.453], [-2.442, -6.359, 13.528], [-0.95, -0.443, 14.678], [-5.709, -6.473, 14.747], [-3.447, -4.998, 14.751], [-5.819, -3.517, 14.86], [-3.28, -1.933, 14.808], [-4.116, -6.32, 16.037], [-6.717, -4.971, 15.789], [-4.059, -3.469, 15.929], [-1.592, -1.971, 15.896], [-4.217, -0.575, 15.893], [-5.07, -2.122, 16.997], [-2.505, -0.491, 17.008], [-2.239, -6.314, 17.062], [-5.106, -4.823, 17.064], [-2.223, -3.512, 17.067], [-0.676, -0.568, 18.3], [-5.802, -6.32, 18.34], [-3.253, -4.91, 18.226], [-5.722, -3.451, 18.351], [-3.225, -2.006, 18.278]]}}, {"contact_face": "(110)", "contact_strains_percent": [1.8, 1.8], "area_angstrom2": 36.9, "formula": "B56N81V25", "electron_barrier_eV": 3.4, "hole_barrier_eV": 2.39, "interface_energy_J_per_m2": 3.04, "k_mesh": [6, 4, 1], "largest_force_eV_per_angstrom": 0.338, "relaxation_settled": true, "thickest_mixed_layer_angstrom": 0.0, "contact_atoms": 50, "contact_atoms_over_3.6_angstrom_from_the_semiconductors": 30, "structure_from_the_learned_potential": {"lattice_angstrom": [[5.11, 0.0, 0.0], [0.0, 7.227, 0.0], [0.429, -0.58, 31.092]], "species": ["V", "N", "N", "V", "N", "V", "V", "V", "N", "N", "N", "V", "V", "V", "N", "N", "B", "N", "N", "B", "N", "B", "N", "B", "B", "B", "N", "N", "N", "B", "N", "B", "B", "B", "N", "N", "B", "N", "N", "B", "N", "N", "N", "N", "B", "B", "B", "B", "N", "N", "N", "N", "B", "B", "B", "B", "N", "N", "N", "N", "B", "B", "B", "B", "N", "N", "N", "N", "B", "B", "B", "B", "N", "N", "N", "N", "B", "B", "B", "B", "N", "N", "N", "N", "B", "B", "B", "B", "N", "N", "N", "N", "B", "B", "B", "B", "N", "N", "B", "N", "N", "B", "B", "B", "N", "B", "B", "N", "N", "B", "N", "B", "B", "B", "N", "B", "N", "N", "N", "B", "B", "N", "B", "N", "B", "B", "N", "N", "N", "N", "V", "V", "V", "N", "N", "N", "V", "V", "V", "N", "V", "N", "N", "V", "N", "N", "N", "V", "V", "V", "N", "N", "N", "V", "V", "V", "N", "N", "N", "V", "V", "V"], "cartesian_positions_angstrom": [[2.634, 2.814, -11.532], [0.947, 1.526, -11.489], [4.32, 3.97, -11.375], [4.359, 0.436, -11.368], [2.595, 6.376, -11.384], [0.967, 5.192, -11.208], [1.58, 0.409, -10.159], [3.417, 5.0, -10.131], [0.007, 6.352, -10.014], [3.504, 1.573, -9.982], [1.632, 3.934, -9.964], [4.956, 2.901, -8.955], [2.619, 2.845, -8.811], [4.575, 0.372, -8.717], [1.118, 1.328, -8.471], [3.861, 4.419, -8.364], [3.831, 5.358, -7.077], [2.574, 6.261, -7.082], [5.093, 6.295, -7.077], [1.252, 1.821, -6.969], [0.012, 2.708, -6.918], [3.843, 1.922, -6.905], [2.525, 2.661, -6.885], [1.284, 5.644, -6.836], [2.561, 7.19, -5.793], [5.095, 7.2, -5.766], [3.825, 0.87, -5.769], [1.276, 4.54, -5.772], [1.274, 0.849, -5.763], [5.103, 3.648, -5.74], [3.826, 4.507, -5.742], [2.553, 3.63, -5.722], [3.83, 5.416, -4.468], [1.274, 1.795, -4.467], [2.559, 6.319, -4.47], [5.102, 6.32, -4.471], [3.836, 1.808, -4.457], [0.003, 2.714, -4.472], [2.549, 2.704, -4.457], [1.278, 5.438, -4.443], [3.832, 4.517, -3.194], [3.832, 0.903, -3.194], [1.278, 4.517, -3.194], [1.278, 0.903, -3.194], [0.0, 0.0, -3.194], [0.0, 3.613, -3.194], [2.555, 0.0, -3.194], [2.555, 3.613, -3.194], [0.0, 6.323, -1.916], [0.0, 2.71, -1.916], [2.555, 6.323, -1.916], [2.555, 2.71, -1.916], [1.278, 1.807, -1.916], [1.278, 5.42, -1.916], [3.832, 1.807, -1.916], [3.832, 5.42, -1.916], [1.278, 0.903, -0.639], [1.278, 4.517, -0.639], [3.832, 0.903, -0.639], [3.832, 4.517, -0.639], [2.555, 3.613, -0.639], [2.555, 7.227, -0.639], [5.11, 3.613, -0.639], [5.11, 7.227, -0.639], [2.555, 2.71, 0.639], [2.555, 6.323, 0.639], [0.0, 2.71, 0.639], [0.0, 6.323, 0.639], [3.832, 5.42, 0.639], [3.832, 1.807, 0.639], [1.278, 5.42, 0.639], [1.278, 1.807, 0.639], [3.832, 4.517, 1.916], [3.832, 0.903, 1.916], [1.278, 4.517, 1.916], [1.278, 0.903, 1.916], [0.0, 0.0, 1.916], [0.0, 3.613, 1.916], [2.555, 0.0, 1.916], [2.555, 3.613, 1.916], [0.0, 6.323, 3.194], [0.0, 2.71, 3.194], [2.555, 6.323, 3.194], [2.555, 2.71, 3.194], [1.278, 1.807, 3.194], [1.278, 5.42, 3.194], [3.832, 1.807, 3.194], [3.832, 5.42, 3.194], [3.829, 4.508, 4.464], [1.275, 4.511, 4.468], [3.831, 0.898, 4.472], [1.278, 0.903, 4.476], [-0.001, 3.611, 4.465], [5.113, 0.002, 4.461], [2.553, 3.611, 4.46], [2.553, -0.002, 4.465], [-0.002, 2.705, 5.743], [2.55, 6.319, 5.739], [1.278, 5.416, 5.733], [5.108, 6.319, 5.74], [2.555, 2.708, 5.741], [3.827, 5.416, 5.732], [3.833, 1.806, 5.743], [1.277, 1.81, 5.746], [1.272, 4.515, 7.0], [0.001, 0.022, 6.989], [2.555, 3.615, 7.005], [3.834, 4.515, 7.006], [3.826, 0.904, 7.021], [2.552, 0.001, 7.009], [1.281, 0.906, 7.022], [-0.002, 3.606, 7.012], [1.279, 5.439, 8.266], [3.83, 5.455, 8.271], [2.554, 6.319, 8.284], [3.825, 1.781, 8.309], [2.56, 2.675, 8.317], [-0.008, 2.662, 8.308], [0.001, 6.348, 8.316], [1.284, 1.782, 8.343], [0.019, 0.219, 9.379], [1.254, 4.469, 9.43], [2.573, 3.731, 9.445], [3.853, 4.518, 9.458], [5.091, 3.629, 9.516], [2.557, 7.164, 9.619], [1.303, 0.845, 9.628], [3.827, 0.869, 9.616], [2.593, 6.234, 10.91], [4.954, 3.137, 11.018], [3.294, 2.18, 11.253], [1.35, 4.663, 11.355], [3.69, 4.716, 11.5], [0.36, 5.753, 12.498], [2.243, 3.39, 12.514], [3.846, 0.936, 12.55], [2.151, 6.806, 12.674], [0.314, 2.202, 12.7], [4.8, 7.017, 13.753], [1.337, 0.973, 13.925], [3.096, 2.256, 13.903], [3.05, 5.791, 13.945], [4.786, 3.355, 13.997], [1.378, 4.621, 14.051], [2.178, 3.34, 15.427], [3.859, 0.94, 15.396], [0.441, 5.775, 15.338], [0.374, 2.05, 15.486], [2.134, 6.945, 15.499], [3.776, 4.518, 15.215], [4.783, 3.404, 16.786], [1.356, 1.023, 16.864], [3.124, 5.769, 16.78], [3.141, 2.223, 16.921], [4.912, 6.951, 16.747], [1.393, 4.696, 16.81], [2.115, 3.407, 18.251], [3.88, 0.905, 18.212], [0.445, 5.75, 18.268], [0.319, 2.212, 18.353], [2.09, 6.889, 18.096], [3.841, 4.467, 18.169]]}, "structure_relaxed_in_r2scan": {"lattice_angstrom": [[5.11, 0.0, 0.0], [0.0, 7.227, 0.0], [0.412, -0.637, 31.085]], "species": ["V", "N", "N", "V", "N", "V", "V", "V", "N", "N", "N", "V", "V", "V", "N", "N", "B", "N", "N", "B", "N", "B", "N", "B", "B", "B", "N", "N", "N", "B", "N", "B", "B", "B", "N", "N", "B", "N", "N", "B", "N", "N", "N", "N", "B", "B", "B", "B", "N", "N", "N", "N", "B", "B", "B", "B", "N", "N", "N", "N", "B", "B", "B", "B", "N", "N", "N", "N", "B", "B", "B", "B", "N", "N", "N", "N", "B", "B", "B", "B", "N", "N", "N", "N", "B", "B", "B", "B", "N", "N", "N", "N", "B", "B", "B", "B", "N", "N", "B", "N", "N", "B", "B", "B", "N", "B", "B", "N", "N", "B", "N", "B", "B", "B", "N", "B", "N", "N", "N", "B", "B", "N", "B", "N", "B", "B", "N", "N", "N", "N", "V", "V", "V", "N", "N", "N", "V", "V", "V", "N", "V", "N", "N", "V", "N", "N", "N", "V", "V", "V", "N", "N", "N", "V", "V", "V", "N", "N", "N", "V", "V", "V"], "cartesian_positions_angstrom": [[2.636, 2.663, -11.493], [1.022, 1.526, -11.483], [4.314, 3.932, -11.403], [4.592, 0.362, -11.373], [2.607, 6.309, -11.347], [0.984, 5.132, -11.196], [1.626, 0.322, -10.085], [3.413, 4.923, -10.143], [0.047, 6.232, -9.973], [3.593, 1.506, -9.892], [1.618, 3.889, -9.926], [4.947, 2.922, -8.937], [2.65, 2.838, -8.81], [4.624, 0.299, -8.758], [1.103, 1.334, -8.458], [3.858, 4.415, -8.342], [3.823, 5.35, -7.078], [2.565, 6.257, -7.077], [5.093, 6.283, -7.066], [1.247, 1.831, -6.964], [-0.002, 2.709, -6.896], [3.845, 1.922, -6.869], [2.533, 2.67, -6.889], [1.284, 5.63, -6.834], [2.555, 7.205, -5.801], [5.098, 7.201, -5.764], [3.83, 0.858, -5.765], [1.266, 4.55, -5.759], [1.269, 0.858, -5.759], [5.096, 3.658, -5.734], [3.82, 4.516, -5.734], [2.545, 3.645, -5.728], [3.82, 5.421, -4.471], [1.274, 1.798, -4.472], [2.549, 6.325, -4.468], [5.098, 6.316, -4.461], [3.823, 1.811, -4.464], [-0.003, 2.706, -4.456], [2.545, 2.711, -4.456], [1.271, 5.438, -4.446], [3.832, 4.517, -3.194], [3.832, 0.903, -3.194], [1.278, 4.517, -3.194], [1.278, 0.903, -3.194], [0.0, 0.0, -3.194], [0.0, 3.613, -3.194], [2.555, 0.0, -3.194], [2.555, 3.613, -3.194], [0.0, 6.323, -1.916], [0.0, 2.71, -1.916], [2.555, 6.323, -1.916], [2.555, 2.71, -1.916], [1.278, 1.807, -1.916], [1.278, 5.42, -1.916], [3.832, 1.807, -1.916], [3.832, 5.42, -1.916], [1.278, 0.903, -0.639], [1.278, 4.517, -0.639], [3.832, 0.903, -0.639], [3.832, 4.517, -0.639], [2.555, 3.613, -0.639], [2.555, 7.227, -0.639], [5.11, 3.613, -0.639], [5.11, 7.227, -0.639], [2.555, 2.71, 0.639], [2.555, 6.323, 0.639], [0.0, 2.71, 0.639], [0.0, 6.323, 0.639], [3.832, 5.42, 0.639], [3.832, 1.807, 0.639], [1.278, 5.42, 0.639], [1.278, 1.807, 0.639], [3.832, 4.517, 1.916], [3.832, 0.903, 1.916], [1.278, 4.517, 1.916], [1.278, 0.903, 1.916], [0.0, 0.0, 1.916], [0.0, 3.613, 1.916], [2.555, 0.0, 1.916], [2.555, 3.613, 1.916], [0.0, 6.323, 3.194], [0.0, 2.71, 3.194], [2.555, 6.323, 3.194], [2.555, 2.71, 3.194], [1.278, 1.807, 3.194], [1.278, 5.42, 3.194], [3.832, 1.807, 3.194], [3.832, 5.42, 3.194], [3.834, 4.518, 4.464], [1.274, 4.519, 4.468], [3.829, 0.907, 4.471], [1.277, 0.907, 4.466], [-0.002, 3.61, 4.473], [5.109, 0.006, 4.467], [2.555, 3.618, 4.465], [2.552, 0.001, 4.472], [-0.004, 2.706, 5.753], [2.554, 6.326, 5.744], [1.275, 5.428, 5.738], [5.107, 6.328, 5.741], [2.549, 2.721, 5.749], [3.831, 5.426, 5.737], [3.822, 1.816, 5.746], [1.279, 1.81, 5.749], [1.273, 4.522, 7.012], [0.008, 0.025, 6.993], [2.556, 3.621, 7.015], [3.838, 4.521, 7.012], [3.831, 0.907, 7.017], [2.556, 0.001, 7.023], [1.288, 0.906, 7.024], [-0.0, 3.608, 7.022], [1.291, 5.458, 8.287], [3.839, 5.473, 8.289], [2.565, 6.33, 8.291], [3.818, 1.792, 8.32], [2.553, 2.685, 8.328], [-0.009, 2.671, 8.313], [0.01, 6.367, 8.317], [1.282, 1.788, 8.356], [0.009, 0.227, 9.393], [1.267, 4.48, 9.443], [2.589, 3.745, 9.442], [3.849, 4.534, 9.453], [5.087, 3.651, 9.518], [2.541, 7.174, 9.631], [1.288, 0.858, 9.639], [3.814, 0.88, 9.62], [2.572, 6.244, 10.897], [4.935, 3.153, 11.019], [3.361, 2.113, 11.314], [1.361, 4.653, 11.361], [3.643, 4.726, 11.496], [0.383, 5.709, 12.508], [2.3, 3.294, 12.432], [3.93, 0.84, 12.532], [2.161, 6.735, 12.69], [0.393, 2.159, 12.649], [4.814, 6.982, 13.778], [1.395, 0.897, 13.91], [3.23, 2.137, 13.981], [3.098, 5.699, 13.933], [4.867, 3.291, 13.991], [1.408, 4.563, 14.103], [2.229, 3.264, 15.417], [3.887, 0.869, 15.42], [0.483, 5.689, 15.344], [0.466, 1.95, 15.372], [2.179, 6.853, 15.501], [3.813, 4.442, 15.183], [4.819, 3.323, 16.775], [1.405, 0.928, 16.87], [3.152, 5.681, 16.76], [3.164, 2.162, 17.003], [4.971, 6.883, 16.7], [1.399, 4.604, 16.864], [2.116, 3.291, 18.292], [3.948, 0.787, 18.252], [0.474, 5.685, 18.274], [0.299, 2.22, 18.324], [2.182, 6.828, 18.199], [3.797, 4.44, 18.166]]}}], "notes_on_the_results": {"notes": ["the search could add or remove atoms at the chemical potentials given, as if from a reservoir, and the interface energy includes what that gained; had the two crystals been their only source, with pure elements left over, the same cells would give 3.65 J/m², or less if those elements reacted in turn"]}, "run_times": ["structure search with the learned potential PET-MAD, 2 runs (162 to 175 atoms): 1,188 to 1,230 s each on 16 vCPUs (AMD EPYC).", "r²SCAN relaxation in our DFT code, 2 runs (162 to 175 atoms): 543 to 633 s each on 16 vCPUs (Intel Xeon).", "r²SCAN single point in our DFT code (175 atoms): 1,034 s on 16 vCPUs (Intel Xeon).", "r²SCAN single point in our DFT code (162 atoms): 591 s on 16 vCPUs (Intel Xeon)."]}